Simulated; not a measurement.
{"step": "W((CH3)3CN)* + O* → W(CH3C(CH2)(CH3)N)* + OH*", "face": "W(110)", "about": "Part of a network of reactions for the thermal atomic layer deposition of W on itself. The slab was cut from the crystal at rev-vdW-DF2's lattice (a = 3.172 Å), and is 6.7 Å thick, with its lowest 50% of atoms held. In rev-vdW-DF2's tests of this slab with Cl, CO and an adatom, a finer k-mesh than the energies' moved an energy of adsorption by up to 0.04 eV (2.1%), a wider cell (where the site was the same) by 0.010 eV (0.5%), and more held layers by 0.02 eV (0.8%), where the percentages are of those energies' mean size.", "method": "Plane-wave PAW DFT in our DFT code. rev-vdW-DF2 made the structures and vibrations, from starts that learned potentials proposed, and r²SCAN+rVV10, optB88-vdW and RPBE are single points on those structures. optB88-vdW is close kin to rev-vdW-DF2, so their agreement shows little, and RPBE has no dispersion, so it binds large fragments too weakly. A star marks what is adsorbed. Each fragment is alone in its cell on a clean face, where a film that grows is crowded and rough. Energies are electronic, with no zero-point energy unless they say so. The slab is W64, with its lowest 32 atoms held, in a cell of 1.14 nm² by 25 Å, with a dipole correction. Its k-mesh is 3×3 for structures and 3×3 for energies, which are extrapolated from a Gaussian smearing of 0.2 eV. Each energy had a search for lower electronic states. rev-vdW-DF2's also tested for a magnet, and the other methods have spin only where it found one. Wavenumbers are with the slab held still, so by the reduced mass the stretch of a bond to one of its atoms is too low, by up to about half where that atom is much the lighter. Reactants and products are each at their lowest found, and apart, from runs that aren't among those timed here. Atoms count as bonded within 1.22 times the sum of their covalent radii plus 0.1 Å, and hollows of different stacking aren't told apart.", "search": "The learned potential PET-MAD began 18 scans and 40 guesses with the bonds half made, and refined the lowest, which it also tried at 24 other places. Another learned potential climbed from 32 copies of the lowest tops. A second search began from a low pose of W((CH3)3CN)* that DFT had relaxed. DFT tried 4 of the lowest paths, and a lower one may exist. Moves between sites and conformers are taken to be faster than the step. One calculator jumped between all these structures, which is the likely cause of any warning on its trajectory's energy.", "known_errors": ["Against 15 barriers of small molecules on Ru, Rh, Ir and NiAl, derived from measurements (three are those of functionals that match molecular beams, one of them RPBE), the mean absolute error was 0.41 eV (46% of the mean size) in rev-vdW-DF2, 0.50 (55%) in r²SCAN+rVV10, 0.35 (39%) in optB88-vdW and 0.16 (18%) in RPBE. On average rev-vdW-DF2 put the 7 from the gas 0.56 eV (77%) too low, the 5 splittings on the surface 0.29 eV (31%) too low and the 3 recombinations 0.28 eV (22%) too high. In rev-vdW-DF2, 29 differences between them of over 0.2 eV (0.87 on average) were 58% off, and 86% had the right sign. So rev-vdW-DF2 missed our pass mark (0.2 eV and 25%, with differences under 50% off and 85% right in sign). RPBE met it. Trends between faces are barely tested. No measured case had a halogen, a precursor or a large ligand, or was on Mo or a silicide.", "In all 26 whole reactions that were checked against tabulated enthalpies (of metal halides, carbonyls and RuO₄), all four methods put the way from the gaseous precursor to the film too far uphill, by a mean 1.6 to 1.9 eV a molecule (47% to 57% of the mean size). Their spread doesn't show this error, and how it's shared among the steps is unknown.", "A random 162 steps were searched again on PET-MAD alone, about three times as hard and from another seed. In rev-vdW-DF2 its top was over 0.1 eV lower (about 14% of a typical barrier) in 24, and that much higher in 11. Only 10 of the lower ones were converged saddles that lead to the products, and those were at most 0.5 eV lower.", "As a test of the program alone, VASP made r²SCAN+rVV10 single points on the same structures for 1099 steps of smaller fragments without spin. Its barriers differed from our DFT code's by a mean 0.004 eV (0.6% of their mean size), and by at most 0.03."], "outcome": "The top is a saddle that was converged on DFT's forces, with a negative curvature along its mode. DFT relaxations from its two sides gave the structures before and after it. Those could stop at 0.05 eV/Å, so either may be a shelf and no true minimum.", "top_above_the_reactants_eV": {"rev-vdW-DF2": 2.1, "r²SCAN+rVV10": 2.21, "optB88-vdW": 2.18, "RPBE": 2.24, "range": "0.14 eV, 6% of their mean size (0.11 eV without RPBE)"}, "reaction_energy_eV": {"rev-vdW-DF2": 1.08, "r²SCAN+rVV10": 1.11, "optB88-vdW": 1.12, "RPBE": 1.13, "range": "0.05 eV, 5% of their mean size (0.04 eV without RPBE)", "signs": "agree"}, "rates": {"about": "By transition-state theory, at kT/h over the highest in free energy of the top and the two sides, with no tunnelling, diffusion or count of equivalent paths. Where two fragments meet, a constant is per site, and is to be multiplied by both coverages. The adsorbate's atoms vibrate harmonically on a rigid slab, with imaginary modes and those under 50 cm⁻¹ raised to that, which understates the entropy of what is loosely bound.", "°C": [200, 300, 400], "forward": {"rev-vdW-DF2_zero_point_change_to_the_top_eV": -0.15, "rev-vdW-DF2_prefactor_over_the_top_at_300_°C_per_s": "3.3e+12", "log10_rate_constant_per_s": {"rev-vdW-DF2": [-8.3, -4.6, -2.0], "r²SCAN+rVV10": [-9.5, -5.6, -2.9], "optB88-vdW": [-9.2, -5.4, -2.7], "RPBE": [-9.8, -5.9, -3.1], "range": [1.5, 1.3, 1.1], "range_without_RPBE": [1.2, 1.0, 0.9]}}, "backward": {"rev-vdW-DF2_zero_point_change_to_the_top_eV": -0.1, "rev-vdW-DF2_prefactor_over_the_top_at_300_°C_per_s": "2.7e+12", "log10_rate_constant_per_s": {"rev-vdW-DF2": [2.7, 4.4, 5.6], "r²SCAN+rVV10": [1.7, 3.6, 4.9], "optB88-vdW": [2.1, 3.9, 5.2], "RPBE": [1.6, 3.5, 4.8], "range": [1.1, 0.9, 0.8], "range_without_RPBE": [1.0, 0.8, 0.7]}}}, "in_rev-vdW-DF2": {"apart": {"W((CH3)3CN)*": "W to 4 W; N to 3 W", "O*": "O to 3 W", "W(CH3C(CH2)(CH3)N)*": "W to 4 W; N to 3 W", "OH*": "O to 3 W"}, "along_the_path": {"before": {"eV_against_the_top_on_the_structures_mesh": -1.31, "parting_C2–H5_Å": 1.1, "forming_H5–O16_Å": 2.65, "bonded": "W to 4 W; N to 3 W; O to 3 W"}, "top": {"eV_against_the_top_on_the_structures_mesh": 0.0, "parting_C2–H5_Å": 1.51, "forming_H5–O16_Å": 1.19, "bonded": "W to 4 W; C to 1 W; H to 1 W; N to 2 W; O to 3 W"}, "after": {"eV_against_the_top_on_the_structures_mesh": -0.66, "parting_C2–H5_Å": 2.98, "forming_H5–O16_Å": 0.98, "bonded": "W to 4 W; C to 2 W; H to 1 W; N to 2 W; O to 2 W"}}, "at_the_top": {"bonds_to_the_slab_Å": {"W1–W(s)": [2.44, 2.62, 2.63, 3.15], "C2–W(s)": [2.4], "H5–W(s)": [2.04], "N15–W(s)": [2.12, 2.22], "O16–W(s)": [2.07, 2.1, 2.36]}, "own_bonds_Å": {"C2–C6": 1.54, "C6–C7": 1.54, "C6–C11": 1.54, "W1–N15": 2.02, "C6–N15": 1.5, "H5–O16": 1.19}, "bader_charge_e": -1.73, "bader_charges_e": {"W1": 0.28, "C2": -0.39, "C6": 0.33, "C7": 0.02, "C11": 0.01, "N15": -1.25, "O16": -1.15}, "work_function_eV": {"clean": 5.02, "with_it": 4.07}, "d_band_centre_of_the_bonded_atoms_when_clean_eV": 0.0, "largest_move_of_a_slab_atom_Å": 0.15, "wavenumbers_cm-1": "1174i 59 81 95 123 161 174 199 229 253 280 322 348 355 381 413 489 514 561 591 669 785 893 902 912 957 1001 1012 1119 1151 1178 1199 1322 1342 1363 1416 1420 1432 1441 1561 2795 2875 2906 2915 2974 2982 3007 3010", "structure_Å": "W1 0.00 0.00 1.89; C2 -4.32 -0.69 2.40; H3 -4.88 0.26 2.26; H4 -4.91 -1.16 3.22; H5 -4.46 -2.10 1.91; C6 -2.89 -0.39 2.90; C7 -2.90 0.82 3.85; H8 -3.26 1.72 3.32; H9 -1.88 1.04 4.22; H10 -3.55 0.63 4.72; C11 -2.33 -1.62 3.63; H12 -2.29 -2.49 2.96; H13 -2.96 -1.87 4.50; H14 -1.31 -1.43 4.00; N15 -2.01 -0.05 1.74; O16 -4.45 -3.18 1.40; W(s) 0.53 1.39 -0.04; W(s) 1.38 -1.30 0.08; W(s) -2.26 1.31 0.14; W(s) -1.33 -1.31 0.04; W(s) -4.15 -1.25 0.08; W(s) -5.94 -3.83 0.06; W(s) -3.10 -3.92 0.01"}}, "doubts": ["Some of these results are doubtful; see the notes after them."], "notes_on_the_results": {"doubts": ["W((CH3)3CN)* has a ligand that touches its W only by another atom than the usual N, which is 3.53 Å away.", "W((CH3)3CN)* is 0.68 eV higher in rev-vdW-DF2 in the lowest pose found with no bond past the usual limit."]}, "run_times": ["a search for a fragment's poses with the learned potential PET-MAD (79 atoms): 676 s on 16 vCPUs (Intel Xeon).", "a search for a step's saddles with the learned potential PET-MAD, 2 runs (80 atoms): 1,001 to 1,329 s each on 16 vCPUs (AMD EPYC, Intel Xeon).", "rev-vdW-DF2 search for a saddle and its ends in our DFT code, with the learned potential PET-MAD choosing the steps, 3 runs (80 atoms): 1,277 to 4,987 s each on 16 vCPUs (AMD EPYC, Intel Xeon).", "rev-vdW-DF2 relaxation of a slab in our DFT code (64 atoms): 78 s on 16 vCPUs (Intel Xeon).", "rev-vdW-DF2 single point on a slab in our DFT code, with a search for lower electronic states, 3 runs (64 to 80 atoms): 122 to 442 s each on 16 vCPUs (AMD EPYC, Intel Xeon).", "r²SCAN+rVV10 single point on a slab in our DFT code, with a search for lower electronic states, 2 runs (64 to 80 atoms): 151 s each on 16 vCPUs (AMD EPYC).", "optB88-vdW single point on a slab in our DFT code, with a search for lower electronic states, 2 runs (64 to 80 atoms): 45 to 56 s each on 16 vCPUs (AMD EPYC).", "RPBE single point on a slab in our DFT code, with a search for lower electronic states, 2 runs (64 to 80 atoms): 29 to 53 s each on 16 vCPUs (AMD EPYC).", "searches for saddles and their ends with a learned potential, and not DFT (80 atoms): 20 s on one shared H100.", "rev-vdW-DF2 force constants of an adsorbate by finite differences in our DFT code, 3 runs (80 atoms): 1,375 to 2,238 s each on 16 vCPUs (AMD EPYC, Intel Xeon)."]}